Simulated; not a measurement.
{"formula": "C9H9ClN2O2", "space_group": "P-1", "property": "spin–orbit splittings at the band edges", "method": {"name": "r²SCAN with spin–orbit coupling", "program": "dft", "known_error": "In our tests on 11 semiconductors with no atom heavier than tellurium, r²SCAN's split-off energies were typically 5% under the measured ones (in Carrier and Wei, arXiv:cond-mat/0403409), while its gaps are usually too narrow, and its spin splittings have had only one test against measurement (Sakano et al., arXiv:1205.3005)."}, "notes": ["The bands, and so the gap, were made self-consistent with spin–orbit coupling, with no atom moved.", "The crystal has an inversion, which with time reversal keeps every level twofold, so no band's spins are split.", "Coordinates of k are in the reciprocal axes of the conventional cell.", "The remaining notes are on the crystal's structure and ground state.", "In a crystal of molecules, the gap in r²SCAN+rVV10 was typically 35 to 45% narrower than by G₀W₀ in our tests."], "values": {"r²SCAN_gap_without_the_coupling_eV": 2.62, "r²SCAN_gap_with_the_coupling_eV": 2.62, "valence_top_at": "zone-boundary point k = (0, 0.5, 0)", "conduction_bottom_at": "zone-boundary point k = (0.5, 0, 0)", "valence_spin_splitting_meV": 0, "valence_spin_splitting_coefficient_α_eV_Å": 0, "conduction_spin_splitting_meV": 0, "conduction_spin_splitting_coefficient_α_eV_Å": 0}, "structure": {"cell": {"a": 6.885, "b": 7.263, "c": 9.334, "alpha": 69.37, "beta": 88.15, "gamma": 88.46}, "sites": [["C", "2i", 0.0969, 0.0952, 0.2944], ["C", "2i", 0.1671, 0.1407, 0.1377], ["C", "2i", 0.1941, 0.3359, 0.042], ["C", "2i", 0.2257, -0.0003, 0.0725], ["C", "2i", 0.2408, 0.4341, 0.5665], ["C", "2i", 0.2623, 0.3843, 0.8927], ["C", "2i", 0.2847, 0.226, 0.8338], ["C", "2i", 0.341, 0.5815, 0.8211], ["C", "2i", 0.3738, 0.0965, 0.6328], ["H", "2i", 0.1002, 0.9387, 0.3691], ["H", "2i", 0.1388, 0.5144, 0.6149], ["H", "2i", 0.1694, 0.3898, 0.4815], ["H", "2i", 0.1707, 0.4502, 0.0908], ["H", "2i", 0.252, 0.0181, 0.6104], ["H", "2i", 0.2922, 0.6859, 0.8783], ["H", "2i", 0.3609, 0.5301, 0.5112], ["H", "2i", 0.4563, 0.1629, 0.5261], ["H", "2i", 0.4637, -0.0082, 0.7184], ["O", "2i", 0.0349, 0.2203, 0.3451], ["O", "2i", 0.4607, 0.6304, 0.7159], ["N", "2i", 0.2807, 0.0362, 0.9307], ["N", "2i", 0.307, 0.255, 0.6851], ["Cl", "2i", 0.2256, 0.751, 0.1879]], "relaxed_in": "r²SCAN+rVV10", "starting_structure": "a measured one from the Crystallography Open Database"}, "ground_state": {"method": "r²SCAN+rVV10", "program": "dft", "energy_above_hull_meV_per_atom": 315, "magnetic_order": "none"}, "notes_on_the_results": {"notes": ["Without the coupling, neither edge is a threefold level that lies clear of the other bands, so no split-off energy is given.", "The remaining notes are on the crystal's structure and ground state.", "Its volume ends 7% smaller than in the measured structure from which it began. The calculation leaves out thermal and zero-point expansion."]}, "run_times": {"this_property": ["r²SCAN single point, 2 runs (46 atoms): 5 s (24 k-points) and 9 s (96 k-points) on 16 vCPUs (AMD EPYC).", "r²SCAN single point with band energies, 3 runs (46 atoms, 24 k-points): from 9 s (bands at 45 k-points) to 18 s (bands at 107 k-points) on 16 vCPUs (AMD EPYC), summing to 44 s.", "r²SCAN+SOC single point with band energies (46 atoms, 24 k-points, with a search for the band edges over many further k-points): 21 s on 16 vCPUs (AMD EPYC).", "Together these used 21 vCPU-minutes."]}}